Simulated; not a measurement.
{"title": "On chlorinated monoclinic HfO₂(-111), with 9.2 Cl per nm², one Hf atom takes 2 Br in exchange for the surface's halide", "sort": "ligand exchange", "process": "A model of a step in thermal atomic layer etching. Materials and reagents are varied systematically, so this pair needn't be a known or workable etch.", "surface": "chlorinated monoclinic HfO₂(-111), with 9.2 Cl per nm². The reacting atom is one of the top Hf atoms, chosen for its bonds to Cl. As prepared it has 4 O and 3 Cl as neighbours, of which no Cl is terminal. But the starting surface here is a rebuilt form that a search found, 0.76 eV below the prepared one in r²SCAN+rVV10, in which the Hf atom has already come out onto the surface, 3.2 Å from its site, and has 5 Cl and 1 O as neighbours. Some O and Cl have also changed sites.", "notation": "Each energy is that of its equation's right side less the left, so it's negative where energy is released. What isn't in square brackets is a gas.", "series": [{"series": "On chlorides, heavier halides and chlorinated surfaces, a metal atom takes 2 Br in exchange for the surface's halide", "what_changes": "the surface", "here": "chlorinated monoclinic HfO₂(-111), with 9.2 Cl per nm²"}, {"series": "On surfaces of HfO₂ that end in a halide, a metal atom takes 2 Br in exchange for the surface's halide", "what_changes": "the face or the site", "here": "chlorinated monoclinic HfO₂(-111), with 9.2 Cl per nm²"}, {"series": "On chlorinated monoclinic HfO₂(-111), with 9.2 Cl per nm², one Hf atom takes 2 of an anionic ligand in exchange for the surface's halide", "what_changes": "the ligand", "here": "Br"}, {"series": "On chlorinated monoclinic HfO₂(-111), with 9.2 Cl per nm², one Hf atom takes one Br after another", "what_changes": "their number", "here": 2}], "method": {"slab": "The slab was cut from the bulk crystal, with 3 trilayers, of which the lowest is held. Some of the top layer's O were each exchanged for two Cl, at places that were sought with the learned potential PET-MAD and ranked in r²SCAN+rVV10. Its back has the same ending, which is held too. For this record DFT relaxed all but the 42 held atoms of the slab's 120 (Hf₃₆O₆₀Cl₂₄), in a periodic cell of 11.87 by 12.09 Å at 114° (1.31 nm²) that is 30 Å high.", "dft": "Plane-wave PAW DFT in our DFT code, with a cutoff of 570 eV (around which the plane waves fade out), the Γ point alone, Gaussian smearing of 0.02 eV and a dipole correction. Each gas is one molecule in a box, at the same cutoff. Structures were converged on r²SCAN+rVV10's own forces, to 0.03 eV/Å unless a doubt says otherwise, by our optimiser, in which a learned potential only chooses the next point. Each energy is then a single point with a search for lower electronic states, magnetic ones included. The values in HSE06-D3(BJ), rev-vdW-DF2, RPBE and ωB97M-V are such single points on r²SCAN+rVV10's structures, and not those methods' own minima or saddles. RPBE has no dispersion term, so can put a state that dispersion binds, as it does a large adsorbed molecule, far too high.", "search": "Each changed surface was searched with the potential PET-MAD-S 1.6, learned from r²SCAN without spin, with D3(BJ) added, in 288 to 528 relaxations from random starts, short hot dynamics, ligands placed anew and hops of anions. Only forms in which every ligand is whole and bonded to the reacting atom, and no other metal atom has moved by over 1.6 Å, were counted. Those counts include a deeper search, from new starts and with more moves of anions, for the starting surface, the surface with 1 Br on its Hf atom and 1 Cl fewer, the surface with 2 Br on its Hf atom and 2 Cl fewer and the surface without its Hf atom and 4 Cl. The prepared surface stays the start unless DFT puts another form over 0.1 eV lower. The vacancy was also searched without the limit on moves, which gained 0.1 eV at most. More starts were then made from these states' forms and their relatives' (with other ligands, or more or fewer, on this slab or a like one), and most were first relaxed and ranked with a second learned potential. Such a start led DFT to the given form of [the starting surface], [the surface with 1 Br on its Hf atom and 1 Cl fewer] and [the surface with 2 Br on its Hf atom and 2 Cl fewer]. This record's counts and times leave out that ranking, and the starts that weren't kept. Molecules' shapes and spins were searched with the learned potential OrbMol-v2. DFT relaxed the lowest one or few of each, and its own lowest is given. A lower form may exist."}, "known_errors": ["This sort missed our check against the temperatures at which chlorosilanes and TiCl₄ begin to etch fluoride powders, which tests only an order. Over 17 cases, the energy of an atom's whole removal from one flat face in r²SCAN+rVV10 put 28 of 38 like pairs (74%) in the measured order, where the mark was 75% and chance gives 50%. Those cases rest on seven slabs, and no other ligand or sort of surface was tested.", "A search with twice the effort and another seed led DFT to a form of one of the changed surfaces over 0.1 eV lower in 11 of 46 repeated cases (by up to 1.33 eV). Those repeats were made without any deeper search. On halides, slabs with 1.5 to 2.1 times the atoms changed 12 cases' energies by 0.076 eV on average (2.1% of their mean size), and by at most 0.22. VASP, on the same structures and where it found the same total moments, changed 26 cases' energies by 0.035 eV on average (1.3% of their mean size), and by at most 0.18. A finer k-mesh changed 24 cases' energies by 0.007 eV on average (0.2% of their mean size), and by at most 0.08.", "With two or more ligands on the atom, one search alone can miss a far lower form. ", "Molecules and crystals passed our check of the changes between like cases, against measured or tabulated enthalpies, which include the vibrations that these energies lack. r²SCAN+rVV10's mean errors, with their shares of the enthalpies' mean size, were 0.17 eV (5%) for 19 sublimations of halides, 0.10 eV (9%) for 13 gaseous dimers and adducts, 0.31 eV (33%) for 9 gas reactions that each exchange two to four F for Cl (half of it from InF₃ alone) and 0.33 eV (35%) for 4 reactions that form gaseous acetylacetonates. In the first two groups its values mostly lie above the enthalpies. On r²SCAN+rVV10's structures the four shares were 4, 8, 50 and 52% in HSE06-D3(BJ); 11, 10, 39 and 46% in rev-vdW-DF2; 43, 42, 41 and 53% in RPBE; 4, 5, 35 and 24% in ωB97M-V.", "Energies are electronic ones, extrapolated to no smearing, with no zero-point, thermal or entropy terms and no spin–orbit coupling. They hold for this slab and coverage, and the slab's size wasn't varied for this case.", "These are differences between minima. No barrier was calculated, nor any decomposition of the ligands, and each gas is the one written molecule, though some would condense or form larger ones."], "doubts": ["Its Cl are crowded, as close as about 3 Å, so taking one off also releases strain."], "values": [{"quantity": "energy to take up the last ligand from its acid", "definition": "[the surface with 1 Br on its Hf atom and 1 Cl fewer] + HBr → [the surface with 2 Br on its Hf atom and 2 Cl fewer] + HCl", "eV": {"r²SCAN+rVV10": 0.01, "HSE06-D3(BJ)": -0.04, "rev-vdW-DF2": 0.02, "RPBE": 0.04, "ωB97M-V": 0.0}, "agreement": "The 4 methods with dispersion lie on both sides of zero, and span 0.06 eV."}, {"quantity": "energy for the atom to leave with its ligands", "definition": "[the surface with 2 Br on its Hf atom and 2 Cl fewer] → [the surface without its Hf atom and 4 Cl] + HfCl₂Br₂", "eV": {"r²SCAN+rVV10": 2.26, "HSE06-D3(BJ)": 2.59, "rev-vdW-DF2": 1.83, "RPBE": -0.07, "ωB97M-V": 2.53}, "agreement": "The 4 methods with dispersion agree on the sign, and span 0.76 eV, or 34% of r²SCAN+rVV10's value. RPBE, without dispersion, has the opposite sign to r²SCAN+rVV10."}, {"quantity": "energy for the atom to leave as its plain halide", "definition": "[the starting surface] → [the surface without its Hf atom and 4 Cl] + HfCl₄", "eV": {"r²SCAN+rVV10": 2.27, "HSE06-D3(BJ)": 2.53, "rev-vdW-DF2": 1.85, "RPBE": 0.02, "ωB97M-V": 2.51}, "agreement": "The 4 methods with dispersion agree on the sign, and span 0.68 eV, or 30% of r²SCAN+rVV10's value."}, {"quantity": "energy of the whole removal from this site", "definition": "[the starting surface] + 2 HBr → [the surface without its Hf atom and 4 Cl] + HfCl₂Br₂ + 2 HCl", "eV": {"r²SCAN+rVV10": 2.27, "HSE06-D3(BJ)": 2.49, "rev-vdW-DF2": 1.87, "RPBE": 0.04, "ωB97M-V": 2.52}, "agreement": "The 4 methods with dispersion agree on the sign, and span 0.65 eV, or 29% of r²SCAN+rVV10's value. RPBE, without dispersion, has the same sign as r²SCAN+rVV10."}], "notes": ["Around the vacancy, 1 of the surface's own O has changed site. That state's energy includes this, on which the methods can differ much."], "states": {"about": "All of these are r²SCAN+rVV10's, unless a key names another method. An atom's number is its place in the cell, and a bonded neighbour is any atom within about 1.3 times the sum of the covalent radii. A slab's gap and edges are those of the whole thin slab at its k-points, surface states and underside included, so they aren't the material's own. Where a molecule has no bound empty level, its LUMO is a state of its box. The dipole is the whole cell's, and is positive where its positive end is on top. Numbers differ from state to state. Positions are those of the reacting atom, its ligands and their bonded neighbours, or of the atoms around a vacancy, with the vacuum along +z.", "each": [{"state": "the starting surface", "formula": "Hf₃₆O₆₀Cl₂₄", "other_starts_relaxed_by_dft_lie_higher_by_eV": [0.72, 0.72, 0.75, 0.76], "bonded_neighbours_Å": {"Hf107": "O104 2.06, Cl109 2.29, Cl110 2.34, Cl120 2.50, Cl114 2.52, Cl116 2.86"}, "bonds_that_tie_it_to_the_surface_Å": {"Hf107": [2.06, 2.5, 2.52, 2.86]}, "bader_charges_e": {"Hf107": 2.5}, "gap_eV": {"r²SCAN+rVV10": 3.55, "HSE06-D3(BJ)": 4.51}, "band_edges_from_the_vacuum_eV": {"r²SCAN+rVV10": {"highest_filled": -7.9, "lowest_empty": -4.36}, "HSE06-D3(BJ)": {"highest_filled": -8.5, "lowest_empty": -4.0}}, "dipole_e_Å": -0.1, "positions_Å": "O104 6.71 9.08 15.71; Hf107 6.29 8.54 17.65; Cl109 7.94 8.76 19.23; Cl110 4.61 7.65 19.00; Cl114 7.03 6.25 16.92; Cl116 3.93 8.69 16.04; Cl120 5.54 10.93 17.63"}, {"state": "the surface with 1 Br on its Hf atom and 1 Cl fewer", "formula": "Hf₃₆O₆₀BrCl₂₃", "other_starts_relaxed_by_dft_lie_higher_by_eV": [0.72, 0.72, 0.74, 0.81, 1.0], "bonded_neighbours_Å": {"Hf107": "O104 2.06, Cl109 2.29, Cl115 2.34, Cl113 2.52, Cl119 2.87, Br120 2.64"}, "bonds_that_tie_it_to_the_surface_Å": {"Hf107": [2.06, 2.52, 2.87]}, "ligands'_bonds_to_metal_atoms_Å": ["Br: Br120–Hf101 2.88, Br120–Hf107 2.64"], "rise_from_its_starting_place_Å": 0.02, "bader_charges_e": {"Hf107": 2.47, "Br120": -0.61}, "gap_eV": {"r²SCAN+rVV10": 3.55, "HSE06-D3(BJ)": 4.51}, "dipole_e_Å": -0.1}, {"state": "the surface with 2 Br on its Hf atom and 2 Cl fewer", "formula": "Hf₃₆O₆₀Br₂Cl₂₂", "other_starts_relaxed_by_dft_lie_higher_by_eV": [0.73, 0.74, 0.75, 0.91, 1.04, 1.12], "bonded_neighbours_Å": {"Hf107": "O104 2.06, Cl118 2.29, Cl112 2.52, Cl114 2.86, Br120 2.49, Br119 2.64"}, "bonds_that_tie_it_to_the_surface_Å": {"Hf107": [2.06, 2.52, 2.86]}, "ligands'_bonds_to_metal_atoms_Å": ["Br: Br119–Hf101 2.87, Br119–Hf107 2.64", "Br: Br120–Hf107 2.49"], "rise_from_its_starting_place_Å": 0.02, "bader_charges_e": {"Hf107": 2.44, "Br119": -0.61, "Br120": -0.56, "sum over the ligands": -1.18}, "gap_eV": {"r²SCAN+rVV10": 3.49, "HSE06-D3(BJ)": 4.38}, "band_edges_from_the_vacuum_eV": {"r²SCAN+rVV10": {"highest_filled": -7.83, "lowest_empty": -4.35}, "HSE06-D3(BJ)": {"highest_filled": -8.36, "lowest_empty": -3.98}}, "dipole_e_Å": -0.1, "positions_Å": "Hf101 5.31 10.67 14.95; O104 6.72 9.09 15.74; Hf107 6.28 8.50 17.67; Cl112 7.02 6.21 16.90; Cl114 3.94 8.68 16.04; Cl118 7.97 8.68 19.21; Br119 5.48 11.02 17.79; Br120 4.52 7.52 19.13"}, {"state": "HBr", "formula": "HBr", "bonded_neighbours_Å": {"H1": "Br2 1.42"}, "bader_charges_e": {"H1": 0.13, "Br2": -0.13}}, {"state": "HCl", "formula": "HCl", "bonded_neighbours_Å": {"H1": "Cl2 1.28"}, "bader_charges_e": {"H1": 0.29, "Cl2": -0.29}}, {"state": "the surface without its Hf atom and 4 Cl", "formula": "Hf₃₅O₆₀Cl₂₀", "other_starts_relaxed_by_dft_lie_higher_by_eV": [0.0, 0.34, 0.34, 0.5], "bonded_neighbours_Å": {"Cl115": "Hf94 2.48, Hf101 2.60", "O104": "Hf88 1.93, Hf101 1.98", "Hf101": "O104 1.98, O98 1.98, O77 2.00, O93 2.15, O87 2.29, Cl115 2.60", "Hf94": "O99 2.06, O85 2.11, O82 2.12, O93 2.16, O73 2.22, Cl115 2.48, Cl111 2.68", "Cl108": "Hf59 2.53, Hf89 2.55", "Cl109": "Hf95 2.54, Hf100 2.62", "Hf89": "O105 2.04, O80 2.05, O85 2.20, O83 2.25, O71 2.34, Cl114 2.38, Cl108 2.55", "Hf88": "O104 1.93, O84 2.08, O92 2.14, O79 2.20, O72 2.24, O87 2.26, Cl113 2.69"}, "gap_eV": {"r²SCAN+rVV10": 3.48, "HSE06-D3(BJ)": 4.45}, "dipole_e_Å": 0.34, "positions_Å": "Hf88 2.24 9.04 14.48; Hf89 7.80 5.41 14.71; Hf94 8.46 9.37 14.71; Hf101 5.12 10.62 14.81; O104 3.85 9.27 15.52; Cl108 5.81 6.82 13.96; Cl109 3.71 5.14 16.27; Cl115 6.57 9.03 16.29"}, {"state": "HfCl₂Br₂", "formula": "HfBr₂Cl₂", "bonded_neighbours_Å": {"Hf1": "Cl2 2.30, Cl3 2.30, Br4 2.45, Br5 2.45"}, "bader_charges_e": {"Hf1": 2.31, "Cl2": -0.6, "Cl3": -0.6, "Br4": -0.56, "Br5": -0.56}, "homo_lumo_gap_eV": {"r²SCAN+rVV10": 5.2, "HSE06-D3(BJ)": 6.01}, "positions_Å": "Hf1 7.93 8.04 7.97; Cl2 6.09 8.34 6.63; Cl3 8.23 9.91 9.27; Br4 9.90 7.67 6.58; Br5 7.56 6.09 9.42"}, {"state": "HfCl₄", "formula": "HfCl₄", "bonded_neighbours_Å": {"Hf1": "Cl5 2.30, Cl4 2.30, Cl2 2.30, Cl3 2.30"}, "bader_charges_e": {"Hf1": 2.39, "Cl5": -0.6}}]}, "run_times": ["r²SCAN+rVV10 relaxation in our DFT code, with the learned potential PET-MAD choosing the steps, 30 runs (115 to 120 atoms): 47 to 248 s each on 16 vCPUs (AMD EPYC, AMD EPYC 9755, Intel Xeon).", "r²SCAN+rVV10 single point in our DFT code, with a search for lower electronic states, 30 runs (115 to 120 atoms): 109 to 529 s each on 16 vCPUs (AMD EPYC, AMD EPYC 9755, Intel Xeon).", "search for low forms with the learned potential PET-MAD and D3(BJ), 6 runs (115 to 120 atoms): 736 to 2,936 s each on 16 vCPUs (AMD EPYC, Intel Xeon).", "search for low forms with the learned potential PET-MAD and D3(BJ), 3 runs (115 to 120 atoms): 1,703 to 2,134 s each on 32 vCPUs (AMD EPYC, Intel Xeon).", "rev-vdW-DF2 single point in our DFT code, with a search for lower electronic states, 5 runs (115 to 120 atoms): 59 to 175 s each on 16 vCPUs (AMD EPYC, AMD EPYC 9755).", "RPBE single point in our DFT code, with a search for lower electronic states, 5 runs (115 to 120 atoms): 42 to 152 s each on 16 vCPUs (AMD EPYC, AMD EPYC 9755).", "HSE06-D3(BJ) single point in our DFT code, with a search for lower electronic states, 3 runs (120 atoms): 22 s each on one H100.", "ωB97M-V single point in our DFT code, with a search for lower electronic states, 3 runs (120 atoms): 63 to 77 s each on one H100.", "search for a molecule's low forms with the learned potential OrbMol-v2, 4 runs (2 to 5 atoms): 9 to 12 s each on 8 vCPUs (AMD EPYC, Intel Xeon).", "r²SCAN+rVV10 relaxation of a molecule in our DFT code, with the learned potential OrbMol-v2 choosing the steps, 4 runs (2 to 5 atoms): 13 to 28 s each on 16 vCPUs (AMD EPYC).", "r²SCAN+rVV10 single point of a molecule in our DFT code, with a search for lower electronic states, 4 runs (2 to 5 atoms): 36 to 136 s each on 8 vCPUs (AMD EPYC, Intel Xeon).", "rev-vdW-DF2 single point of a molecule in our DFT code, with a search for lower electronic states, 4 runs (2 to 5 atoms): 19 to 91 s each on 8 vCPUs (AMD EPYC, Intel Xeon).", "RPBE single point of a molecule in our DFT code, with a search for lower electronic states, 4 runs (2 to 5 atoms): 9 to 50 s each on 8 vCPUs (AMD EPYC, Intel Xeon).", "HSE06-D3(BJ) single point of a molecule in our DFT code, with a search for lower electronic states, 2 runs (2 atoms): 17 to 21 s each on 8 vCPUs (AMD EPYC).", "ωB97M-V single point of a molecule in our DFT code, with a search for lower electronic states, 2 runs (2 atoms): 59 to 60 s each on 8 vCPUs (AMD EPYC).", "HSE06-D3(BJ) single point in our DFT code, with a search for lower electronic states (115 atoms): 23 s on one H200.", "ωB97M-V single point in our DFT code, with a search for lower electronic states (115 atoms): 60 s on one H200.", "HSE06-D3(BJ) single point of a molecule in our DFT code, with a search for lower electronic states (5 atoms): 78 s on 16 vCPUs (Intel Xeon).", "ωB97M-V single point of a molecule in our DFT code, with a search for lower electronic states (5 atoms): 58 s on 16 vCPUs (AMD EPYC).", "HSE06-D3(BJ) single point of a molecule in our DFT code, with a search for lower electronic states (5 atoms): 12 s on one H100.", "ωB97M-V single point of a molecule in our DFT code, with a search for lower electronic states (5 atoms): 16 s on one H200.", "HSE06-D3(BJ) single point in our DFT code, with a search for lower electronic states (115 atoms): 547 s on 16 vCPUs (AMD EPYC).", "ωB97M-V single point in our DFT code, with a search for lower electronic states (115 atoms): 2,744 s on 16 vCPUs (AMD EPYC)."]}